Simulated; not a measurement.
{"formula": "Zr2TiNiPd3As4", "space_group": "Pm", "property": "orbital make-up of the electronic states", "method": {"name": "r²SCAN, with Löwdin's projections of the states", "program": "our DFT code", "known_error": "In our tests on 61 crystals, our DFT code and VASP agreed within 0.05 eV on a centre and 1 point on a share nine times in ten, but another choice of orbitals often changes a share by 10 to 60% of itself, and typically moves a centre by 0.1 eV, or by 0.3 for an early metal's d and 0.7 for a metal's p."}, "notes": ["Our DFT code projects the states on free atoms' orbitals, made orthogonal by Löwdin's method, and our own script averages over energy, so counts and shares are approximate.", "A shell's centre is the mean energy of the middle 80% of its filled states, over all its element's atoms, and its marks are the means around their 10% and 90% points. Its count includes its share of the bonds, so a formally empty shell has one too.", "Energies are from the Fermi level, and states are counted down to −12 eV, or −17 for Zr 4d, Ti 3d, As 4s and As 4p. A shell may have gaps between its marks, so its centre is a mean and needn't be a level. Weight in a distant band can pull a mark far out, and the centre too.", "Densities of states are of both spins, and are converged to about 5%, except beside narrow peaks and in dips. Those at the Fermi level are averaged over about 0.1 eV, so beside a steep edge they take in its tail.", "The rest of the states lies in shells that aren't named, such as most elements' outer s, or in no orbital, as between the atoms. Most metals' empty p shells aren't projected on, so their neighbours' counts and shares take in part of that weight."], "values": {"filled_shells": {"Zr 4d": {"electrons_per_atom": 3.1, "centre_eV": -2.94, "lower_mark_eV": null, "upper_mark_eV": -0.7}, "Ti 3d": {"electrons_per_atom": 2.8, "centre_eV": -2.14, "lower_mark_eV": -5.6, "upper_mark_eV": -0.5}, "Ni 3d": {"electrons_per_atom": 8.9, "centre_eV": -1.97, "lower_mark_eV": -3.6, "upper_mark_eV": -0.8}, "Pd 4d": {"electrons_per_atom": 9.2, "centre_eV": -3.69, "lower_mark_eV": -5.6, "upper_mark_eV": -1.7}, "As 4s": {"electrons_per_atom": 1.6, "centre_eV": -12.06, "lower_mark_eV": -12.8, "upper_mark_eV": -7.7}, "As 4p": {"electrons_per_atom": 3.8, "centre_eV": -4.13, "lower_mark_eV": -6.2, "upper_mark_eV": -1.2}}, "states_at_the_fermi_level_per_eV_per_atom": 0.14, "mean_states_per_eV_per_atom_in_ranges_from_the_fermi_level": {"−1.5 to 0 eV": 0.63, "−0.3 to 0 eV": 0.17, "0 to 0.3 eV": 0.39, "0 to 1.5 eV": 0.62}, "shares_at_the_fermi_level_percent": {"Zr 4d": 29, "Ti 3d": 24, "As 4p": 17, "Pd 4d": 15, "Ni 3d": 9, "As 4s": 1, "the rest": 5}, "states_at_the_fermi_level_per_eV_per_atom_of_its_element": {"Zr 4d": 0.22, "Ti 3d": 0.37, "Ni 3d": 0.14, "Pd 4d": 0.076, "As 4s": 0.004, "As 4p": 0.066}}, "structure": {"cell": {"a": 6.564, "b": 3.835, "c": 7.579, "beta": 92}, "sites": [["Zr", "1a", 0, 0, 0], ["Zr", "1a", 0.499, 0, 0.1336], ["Ti", "1b", 0.5683, 0.5, 0.5029], ["Ni", "1b", 0.1906, 0.5, 0.2593], ["Pd", "1a", 0.3985, 0, 0.7473], ["Pd", "1a", 0.9007, 0, 0.3844], ["Pd", "1b", 0.6732, 0.5, 0.8762], ["As", "1a", 0.2887, 0, 0.4324], ["As", "1a", 0.7982, 0, 0.6888], ["As", "1b", 0.2741, 0.5, 0.9448], ["As", "1b", 0.7952, 0.5, 0.1995]], "relaxed_in": "r²SCAN", "starting_structure": "a calculated one from the Open Quantum Materials Database"}, "ground_state": {"method": "r²SCAN", "program": "our DFT code", "energy_above_hull_meV_per_atom": 50, "magnetic_order": "none"}, "notes_on_the_results": {"notes": ["Part of Zr 4d lies far down, among the s bands, which pull its lower mark down to −7.8 eV, so that isn't given as a value.", "Within 1.5 eV of the Fermi level the density of states, per eV and atom and averaged over about 0.1 eV, is highest (0.93) at −0.65 eV. Within 1.5 eV of the Fermi level it is lowest (0.14) at the Fermi level."]}, "run_times": {"this_property": ["Our DFT code, r²SCAN single point with density of states (11 atoms, 270 k-points, 1,530-point k-mesh for the density of states): 55 s on 16 vCPUs (AMD EPYC)."]}}